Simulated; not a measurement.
{"material": "W(110) on Sn-ended CaSnO₃(010) (orthorhombic perovskite structure)", "family": "metal films on ceramics with which they would react", "design": {"metal": "W(110)", "substrate": "CaSnO3(010):Sn"}, "interface": "W(110) on Sn-ended CaSnO₃(010) (orthorhombic perovskite structure)", "metal_structure": "bcc", "model": "A clean film on a clean face, at 0 K. It is strained to a common cell with at least six of its atoms to a layer, and never to a smaller one or a multiple of that, even where the two lattices match, so it usually meets the face at many different sites. The work of adhesion is the work to part them, or twice the metal's surface energy if that is less. The contact angle follows from it by the Young–Dupré equation.", "method": "r²SCAN+rVV10 with PAW at 450 eV, in the DFT code. The learned potential PET-MAD searched for the face's reconstruction and the film's placing, and DFT relaxed the lowest that it found, with the ceramic's lower half held and the film's outer layers rigid. There is no dipole correction. Each material's crystal and surface energy, and an insulator's band edges, were calculated once beforehand, and aren't among this design's timed runs.", "check_against_measurements": {"summary": "This method failed its check. On 45 pairs that would react, changes in the work of adhesion were 1.3 J/m² from those of liquid drops, mostly read at second hand, where 0.45 was allowed and predicting none gives 0.94. Under half of the large changes had the right sign. The drops' works were divided by 0.78, for temperature. A real drop lies on the products of its reaction, while this film lies on the unreacted crystal. The angle was not scored, and the height and any barrier are unchecked.", "properties": {}}, "warnings": ["This face's ending names its highest atoms, or an ionic crystal's highest cation, which needn't make up its whole outer plane.", "A barrier below about 1 eV may be no barrier at all, since r²SCAN's Fermi level stops near its own conduction edge, which lies up to 0.8 eV below HSE06's."], "caution": "Some of these results are doubtful; see the notes after them.", "work_of_adhesion_J_per_m2": 3.23, "work_to_part_J_per_m2": 3.23, "work_to_part_before_sides_relax_J_per_m2": 6.84, "work_to_part_by_PET_MAD_J_per_m2": 2.55, "given_back_as_sides_relax_J_per_m2": {"film": 0.17, "ceramic": 3.44}, "contact_angle_degrees": 100, "metal_surface_energy_J_per_m2": 3.91, "ceramic_surface_energy_mean_of_both_faces_J_per_m2": 1.57, "first_layer_above_highest_ceramic_atom_angstrom": 1.21, "first_layer_to_nearest_ceramic_atom": {"W–Ca": {"least_angstrom": 4.72, "mean_angstrom": 5.03, "film_atoms": 9, "film_atoms_near_the_least": 5, "near_means_within_angstrom": 0.35}, "W–O": {"least_angstrom": 2.02, "mean_angstrom": 2.22, "film_atoms": 9, "film_atoms_near_the_least": 8, "near_means_within_angstrom": 0.35}, "W–Sn": {"least_angstrom": 2.77, "mean_angstrom": 3.04, "film_atoms": 9, "film_atoms_near_the_least": 6, "near_means_within_angstrom": 0.35}}, "in_the_top_angstrom_of_a_cell_of_the_bare_face": "4 O and 2 Sn", "area_angstrom2": 62.3, "film_principal_strains": [0.0236, -0.0423], "angle_as_laid_between_film_shortest_in_plane_bond_and_face_shortest_repeat_degrees": 45.9, "k_mesh": [3, 3, 1], "electron_barrier_with_HSE06_edges_eV": 0.55, "ceramic_HSE06_gap_on_its_mesh_eV": 4.28, "barrier_range_over_the_middle_atoms_eV": 0.3, "barrier_definition": "The bulk's HSE06 conduction edge, lined up on the electrostatic potential at the slab's middle atoms, less the slab's r²SCAN+rVV10 Fermi level. The range is the span of those atoms' line-ups. That span is between single sites of a thin, relaxed slab, and isn't the mean's error. In 173 test designs the innermost atoms alone moved the mean by at most about 0.25 eV.", "bulk_HSE06_and_r2SCAN_edges_seconds_on_16_CPUs": 194, "crystals": ["CaSnO₃ is indexed in Pnma, with a = 5.670 Å, b = 7.870 Å, c = 5.498 Å, as DFT relaxed it. It started from the Crystallography Open Database's entry 9015404, which PET-MAD relaxed first."], "structure_relaxed_by_PET_MAD": {"cell_angstrom": [[5.498, 5.67, 0.0], [-5.498, 5.67, 0.0], [0.0, 0.0, 34.227]], "elements": ["Ca", "Ca", "Ca", "Ca", "O", "O", "O", "O", "O", "O", "O", "O", "Sn", "Sn", "Sn", "Sn", "O", "O", "O", "O", "Ca", "Ca", "Ca", "Ca", "O", "O", "O", "O", "O", "O", "O", "O", "Sn", "Sn", "Sn", "Sn", "O", "O", "O", "O", "Ca", "Ca", "Ca", "Ca", "O", "O", "O", "O", "O", "O", "O", "O", "Sn", "Sn", "Sn", "Sn", "O", "O", "O", "O", "Ca", "Ca", "Ca", "Ca", "O", "O", "O", "O", "O", "O", "O", "O", "Sn", "Sn", "Sn", "Sn", "O", "O", "O", "O", "W", "W", "W", "W", "W", "W", "W", "W", "W", "W", "W", "W", "W", "W", "W", "W", "W", "W", "W", "W", "W", "W", "W", "W", "W", "W", "W", "W", "W", "W", "W", "W", "W", "W", "W", "W"], "positions_angstrom": [[-2.626, 6.03, 5.681], [2.871, 6.03, 5.681], [-0.128, 3.195, 5.681], [-0.128, 8.865, 5.681], [-2.274, 8.276, 5.5], [-2.274, 2.606, 5.5], [5.018, 5.441, 5.5], [-0.48, 5.441, 5.5], [1.713, 4.588, 7.066], [-3.784, 4.588, 7.066], [1.03, 1.754, 7.066], [1.03, 7.424, 7.066], [2.73, 2.85, 7.451], [2.73, 8.521, 7.451], [0.014, 0.015, 7.451], [0.014, 5.686, 7.451], [-1.702, 6.779, 7.883], [3.796, 6.779, 7.883], [-1.052, 9.614, 7.883], [-1.052, 3.944, 7.883], [2.822, 5.36, 9.44], [-2.675, 5.36, 9.44], [-0.076, 8.195, 9.439], [-0.076, 2.525, 9.439], [2.181, 3.057, 9.436], [2.181, 8.728, 9.436], [-4.932, 5.892, 9.436], [0.565, 5.892, 9.436], [-1.081, 9.64, 10.986], [-1.081, 3.97, 10.986], [-1.669, 6.805, 10.986], [3.829, 6.805, 10.986], [-5.497, 5.67, 11.4], [0.001, 5.67, 11.4], [2.747, 2.834, 11.4], [2.747, 8.505, 11.4], [1.084, 1.697, 11.836], [1.084, 7.367, 11.836], [1.665, 4.532, 11.836], [-3.832, 4.532, 11.836], [-2.792, 5.974, 13.353], [2.687, 5.964, 13.341], [0.057, 3.137, 13.357], [0.05, 8.796, 13.347], [-2.219, 8.317, 13.396], [-2.208, 2.622, 13.392], [4.951, 5.461, 13.399], [-0.524, 5.474, 13.392], [1.708, 4.587, 15.009], [-3.807, 4.581, 15.002], [1.052, 1.74, 15.019], [1.058, 7.42, 15.008], [2.741, 2.85, 15.376], [-2.753, 2.846, 15.36], [-0.002, 0.005, 15.366], [0.016, 5.684, 15.373], [-1.665, 6.822, 15.695], [3.846, 6.832, 15.773], [-1.092, 9.66, 15.782], [-1.077, 3.984, 15.697], [2.801, 5.393, 17.225], [-2.685, 5.376, 17.151], [-0.014, 8.224, 17.249], [-0.113, 2.539, 17.211], [2.066, 3.098, 17.447], [2.172, 8.774, 17.426], [-4.892, 5.905, 17.463], [0.618, 5.909, 17.424], [-1.212, 9.717, 18.631], [-1.147, 4.094, 18.54], [-1.608, 6.916, 18.476], [3.853, 6.882, 18.709], [-5.707, 5.598, 19.349], [-0.231, 5.719, 19.325], [2.908, 2.744, 19.302], [2.945, 8.539, 19.371], [0.406, 2.316, 20.681], [1.04, 7.57, 19.802], [1.763, 4.901, 20.702], [-3.108, 5.933, 20.762], [2.518, 10.045, 22.037], [1.201, 7.722, 21.728], [5.557, 10.913, 22.053], [0.642, 11.988, 21.918], [-0.61, 9.538, 22.104], [3.643, 12.672, 21.981], [4.373, 8.266, 22.019], [-2.426, 11.458, 22.03], [1.853, 14.602, 21.933], [4.014, 10.438, 24.246], [2.796, 7.917, 24.259], [1.595, 5.433, 24.241], [2.192, 12.331, 24.221], [0.958, 9.795, 24.223], [-0.256, 7.291, 24.242], [0.37, 14.218, 24.226], [-0.854, 11.729, 24.262], [-2.086, 9.186, 24.238], [2.492, 10.128, 26.492], [1.27, 7.607, 26.492], [5.546, 10.758, 26.492], [0.659, 12.018, 26.492], [-0.562, 9.497, 26.492], [3.713, 12.648, 26.492], [4.324, 8.237, 26.492], [-2.395, 11.388, 26.492], [1.881, 14.538, 26.492], [4.019, 10.442, 28.727], [2.797, 7.922, 28.727], [1.576, 5.402, 28.727], [2.186, 12.333, 28.727], [0.965, 9.812, 28.727], [-0.257, 7.292, 28.727], [0.354, 14.223, 28.727], [-0.868, 11.702, 28.727], [-2.09, 9.182, 28.727]]}, "structure_relaxed_by_DFT": {"cell_angstrom": [[5.498, 5.67, 0.0], [-5.498, 5.67, 0.0], [0.0, 0.0, 34.227]], "elements": ["Ca", "Ca", "Ca", "Ca", "O", "O", "O", "O", "O", "O", "O", "O", "Sn", "Sn", "Sn", "Sn", "O", "O", "O", "O", "Ca", "Ca", "Ca", "Ca", "O", "O", "O", "O", "O", "O", "O", "O", "Sn", "Sn", "Sn", "Sn", "O", "O", "O", "O", "Ca", "Ca", "Ca", "Ca", "O", "O", "O", "O", "O", "O", "O", "O", "Sn", "Sn", "Sn", "Sn", "O", "O", "O", "O", "Ca", "Ca", "Ca", "Ca", "O", "O", "O", "O", "O", "O", "O", "O", "Sn", "Sn", "Sn", "Sn", "O", "O", "O", "O", "W", "W", "W", "W", "W", "W", "W", "W", "W", "W", "W", "W", "W", "W", "W", "W", "W", "W", "W", "W", "W", "W", "W", "W", "W", "W", "W", "W", "W", "W", "W", "W", "W", "W", "W", "W"], "positions_angstrom": [[-2.626, 6.03, 5.681], [2.871, 6.03, 5.681], [-0.128, 3.195, 5.681], [-0.128, 8.865, 5.681], [-2.274, 8.276, 5.5], [-2.274, 2.606, 5.5], [5.018, 5.441, 5.5], [-0.48, 5.441, 5.5], [1.713, 4.588, 7.066], [-3.784, 4.588, 7.066], [1.03, 1.754, 7.066], [1.03, 7.424, 7.066], [2.73, 2.85, 7.451], [2.73, 8.521, 7.451], [0.014, 0.015, 7.451], [0.014, 5.686, 7.451], [-1.702, 6.779, 7.883], [3.796, 6.779, 7.883], [-1.052, 9.614, 7.883], [-1.052, 3.944, 7.883], [2.822, 5.36, 9.44], [-2.675, 5.36, 9.44], [-0.076, 8.195, 9.439], [-0.076, 2.525, 9.439], [2.181, 3.057, 9.436], [2.181, 8.728, 9.436], [-4.932, 5.892, 9.436], [0.565, 5.892, 9.436], [-1.081, 9.64, 10.986], [-1.081, 3.97, 10.986], [-1.669, 6.805, 10.986], [3.829, 6.805, 10.986], [-5.497, 5.67, 11.4], [0.001, 5.67, 11.4], [2.747, 2.834, 11.4], [2.747, 8.505, 11.4], [1.084, 1.697, 11.836], [1.084, 7.367, 11.836], [1.665, 4.532, 11.836], [-3.832, 4.532, 11.836], [-2.796, 5.987, 13.359], [2.686, 5.976, 13.344], [0.058, 3.15, 13.361], [0.049, 8.807, 13.355], [-2.212, 8.314, 13.379], [-2.203, 2.62, 13.374], [4.943, 5.458, 13.38], [-0.532, 5.475, 13.375], [1.7, 4.579, 14.96], [-3.814, 4.569, 14.951], [1.06, 1.728, 14.963], [1.062, 7.408, 14.968], [2.735, 2.847, 15.361], [-2.76, 2.846, 15.343], [0.003, 0.003, 15.348], [0.016, 5.682, 15.358], [-1.676, 6.807, 15.66], [3.837, 6.823, 15.725], [-1.084, 9.645, 15.734], [-1.073, 3.973, 15.655], [2.803, 5.405, 17.199], [-2.679, 5.369, 17.139], [-0.012, 8.222, 17.241], [-0.131, 2.538, 17.193], [2.064, 3.095, 17.373], [2.176, 8.77, 17.367], [-4.903, 5.893, 17.387], [0.613, 5.908, 17.372], [-1.24, 9.729, 18.569], [-1.156, 4.108, 18.493], [-1.607, 6.933, 18.451], [3.886, 6.909, 18.654], [-5.711, 5.59, 19.311], [-0.234, 5.733, 19.304], [2.883, 2.761, 19.267], [2.926, 8.536, 19.362], [0.377, 2.267, 20.671], [1.099, 7.483, 19.738], [1.796, 4.876, 20.662], [-3.082, 5.922, 20.731], [2.531, 9.987, 21.964], [1.235, 7.647, 21.757], [5.56, 10.824, 21.996], [0.646, 11.931, 21.874], [-0.579, 9.466, 22.066], [3.686, 12.622, 21.933], [4.357, 8.173, 21.986], [-2.393, 11.399, 21.991], [1.874, 14.55, 21.896], [4.014, 10.396, 24.181], [2.793, 7.872, 24.206], [1.599, 5.377, 24.176], [2.198, 12.282, 24.159], [0.964, 9.754, 24.168], [-0.242, 7.252, 24.18], [0.371, 14.187, 24.171], [-0.846, 11.685, 24.204], [-2.084, 9.129, 24.177], [2.5, 10.077, 26.435], [1.279, 7.557, 26.435], [5.555, 10.707, 26.435], [0.668, 11.967, 26.435], [-0.554, 9.447, 26.435], [3.722, 12.597, 26.435], [4.333, 8.187, 26.435], [-2.386, 11.337, 26.435], [1.89, 14.487, 26.435], [4.028, 10.392, 28.67], [2.806, 7.872, 28.67], [1.584, 5.352, 28.67], [2.195, 12.282, 28.67], [0.973, 9.762, 28.67], [-0.248, 7.242, 28.67], [0.362, 14.172, 28.67], [-0.859, 11.652, 28.67], [-2.081, 9.132, 28.67]]}, "notes_on_the_results": {"warnings": ["This interface has reacted: the film has pulled 2 O out of place, breaking each one's shortest bond to the ceramic. So these works are not those of an intact interface.", "The ceramic's top, from which the height is taken, is at its highest O, and 1.06 Å above the bare face's. Of the atoms in its outer 1 Å, 3 of 8 O have risen by 0.99 to 1.06 Å, 1 of 4 Sn has risen by 0.12 Å and 4 of 8 O have sunk by 0.27 to 0.47 Å. The rest have kept their heights within 0.1 Å.", "The ceramic itself would cleave for less than the work of adhesion, at 3.14 J/m².", "By PET-MAD's energies of known phases, these two would react, by 0.22 eV an atom. This is their contact before any new phase has grown."]}, "run_times": ["search of a film's placings with PET-MAD (116 atoms): 115 s on 16 vCPUs (AMD EPYC).", "r²SCAN+rVV10 relaxation of a slab, 6 runs (36 to 116 atoms): 33 to 1,001 s each on 16 vCPUs (AMD EPYC, Intel Xeon).", "r²SCAN+rVV10 levels of a slab (116 atoms): 96 s on 16 vCPUs (AMD EPYC)."]}